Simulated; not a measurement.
{"formula": "Cs2PdI2Br2", "space_group": "Pmm2", "property": "refractive index and optical absorption", "method": {"name": "r²SCAN+rVV10 by independent particles, moved to HSE06's gap, without excitons, local fields, phonons or spin–orbit coupling", "program": "dft", "known_error": "In our tests on 54 crystals with direct gaps over 1.2 eV, it missed the refractive index measured below the gap by 3% on average, while Abbe numbers were about a quarter too high, and absorption near the edge was often only half the measured."}, "notes": ["If p, d or f levels of I form a band edge, spin–orbit coupling mixes them, which can brighten a weak or forbidden transition, though not one that parity forbids, and can shrink the spread between polarisations.", "The onsets share the error of HSE06's gap. In our tests on nine compounds of Pd, Pt or Ir without moments, none an oxide, fluoride or chloride, HSE06 missed the measured gap by 0.3 eV on average, either way.", "Coordinates of k are in the reciprocal axes of the conventional cell.", "The remaining notes are on the crystal's structure and ground state.", "In our tests on compounds of Rh, Ir, Pd, Pt or Au with oxygen or a halogen, the gap in r²SCAN+rVV10 was typically 30 to 50% narrower than HSE06's, which may itself be too wide.", "With spin–orbit coupling a gap in r²SCAN+rVV10 is usually too narrow, so it needn't be nearer the real one than the gap without."], "caution": "Some of these results are doubtful; see the notes after them.", "structure": {"cell": {"a": 4.92, "b": 7.968, "c": 7.965}, "sites": [["Cs", "1a", 0, 0, 0], ["Cs", "1b", 0, 0.5, 0.4408], ["Pd", "1c", 0.5, 0, 0.4731], ["I", "2h", 0.5, 0.2324, 0.7043], ["Br", "2h", 0.5, 0.2209, 0.251]], "relaxed_in": "r²SCAN+rVV10", "starting_structure": "a calculated one from the Open Quantum Materials Database"}, "values": {"refractive_index_at_long_wavelengths": 1.86, "electronic_permittivity": 3.45, "refractive_index_at_589_nm": 1.95, "refractive_index_at_589_nm_by_polarisation": {"along a": 1.71, "along b": 2.07, "along c": 2.05}, "birefringence_at_long_wavelengths": 0.262, "birefringence_at_589_nm": 0.36, "abbe_number": null, "onset_of_direct_absorption_at_1_per_μm_eV": 2.88, "onset_above_band_gap_eV": 0.78, "onset_of_direct_absorption_at_10_per_μm_eV": 3.09, "direct_absorption_at_589_nm_per_μm": 0, "efficiency_of_an_ideal_solar_cell_0.5_μm_thick_by_direct_absorption_percent": 4.6}, "ground_state": {"method": "r²SCAN+rVV10", "program": "dft", "energy_above_hull_meV_per_atom": 54, "magnetic_order": "none"}, "notes_on_the_results": {"notes": ["Every transition is moved up by 0.98 eV, which makes the least direct gap 2.40 eV, as in HSE06. The band gap in HSE06 is 2.10 eV, and without phonons nothing is absorbed between the two.", "The transition across r²SCAN+rVV10's least direct gap, at the zone-boundary point k = (0, 0.5, 0.5), is forbidden or nearly so: its Kane energy 2|p|²/m is under 0.01 eV. The first transition at that point whose mean Kane energy is 1 eV or more lies 2.13 eV higher.", "Direct absorption that is under 1 per μm, but can still matter in a thick piece, begins at the least direct gap of 2.40 eV.", "Some polarisation reaches 1 per μm at 2.82 eV, and at 5.21 eV all of them do, a spread of 2.38 eV. By axis, it is first reached at 5.21 eV along a, 2.82 eV along b and 2.89 eV along c. In between, the strongest absorption falls back to 0.76 per μm, at 4.40 eV.", "Up to 9 eV, the mean ε₂, smoothed by 0.1 eV, has peaks of 1.4 at 3.1 eV, 2.4 at 3.8 eV, 3.3 at 4.8 eV and 1.2 at 6.3 eV.", "The mean index rises by 0.1011 from 656 to 486 nm, for an Abbe number of 9.4, which doesn't count, since the crystal absorbs at or near those wavelengths.", "Sunlight (AM1.5G) offers 12.5 mA/cm² above the band gap of 2.10 eV, of which a film 500 nm thick on a mirror, with no reflection at its front, absorbs 2.8 by direct transitions. With only the radiative loss of a perfect absorber with that gap, a film's efficiency would be 4.6%.", "Spin–orbit coupling, which is left out, narrows the least direct gap by 0.16 eV, and may move the onsets by as much."]}, "run_times": {"this_property": ["HSE06 single point with band energies (7 atoms, 54 k-points, bands at 7 k-points): 15 s on 16 vCPUs (AMD EPYC).", "r²SCAN+rVV10 single point with independent-particle optics (7 atoms, 54 k-points, 99 bands, k·p interpolation between the k-points): 91 s on 4 vCPUs (Intel Xeon).", "r²SCAN+rVV10 single point with independent-particle optics (7 atoms, 54 k-points, 1 k-point for the optics, 19 empty bands): 28 s on 4 vCPUs (Intel Xeon).", "Together these used 12 vCPU-minutes."]}}